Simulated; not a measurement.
{"formula": "HoMn4Al8", "space_group": "I4/mmm", "property": "Bader charges", "method": {"name": "r²SCAN, with Bader's analysis of the density", "program": "our DFT code", "known_error": "In our tests on ten compounds of lanthanides with 4f in the core, our DFT code's charge on the lanthanide was 0.03 to 0.08 e higher than VASP's, and no other element's differed by more."}, "notes": ["Sites are numbered by element in the order of the structure's list, and are given only where an element's atoms differ by 0.05 e or more.", "A Bader charge is not an oxidation state: in a salt it's usually smaller, and in an alloy it also counts how the atoms share the space.", "Our own script averages the atoms' charges, and gives any maximum of the density on a bond between two like atoms of a non-metal or metalloid to those atoms.", "Electrons between the atoms, as in an electride, count as an atom's unless the density has a maximum there.", "The remaining notes are on the crystal's structure and ground state.", "Ho is calculated as trivalent, with its 4f electrons held in the core, so their moment and levels are left out. Its PAW file is pslibrary's, regenerated with an added f projector that was set by agreement with VASP.", "A non-collinear magnetic order, of which none was calculated, may be lower.", "r²SCAN can give a metal moments that are too large, or that the real one lacks, and can choose the wrong order."], "caution": "The crystal's structure or ground state is in some doubt; see the notes after the results.", "structure": {"cell": {"a": 8.874, "c": 5.08}, "sites": [["Ho", "2a", 0, 0, 0], ["Mn", "8f", 0.25, 0.25, 0.25], ["Al", "8i", 0.3417, 0, 0], ["Al", "8j", 0.2793, 0.5, 0]], "relaxed_in": "r²SCAN", "starting_structure": "a calculated one from the Materials Project"}, "values": {"mean_charges_e": {"Ho": 1.46, "Mn": -1.22, "Al": 0.43}, "charges_of_unlike_sites_e": {"Al1": 0.35, "Al2": 0.5}, "mean_basin_volumes_Å3": {"Ho": 16.3, "Mn": 18.5, "Al": 13.7}}, "ground_state": {"method": "r²SCAN", "program": "our DFT code", "energy_above_hull_meV_per_atom": 0, "magnetic_order_without_4f_moments": "antiferromagnetic"}, "notes_on_the_results": {"notes": ["The remaining notes are on the crystal's structure and ground state.", "Against the structure on which the magnetic orders were first compared, the lowest one's relaxation strains the crystal by up to 2.3% and shifts atoms by up to 0.04 Å."]}, "run_times": {"this_property": ["Our DFT code, r²SCAN single point with Bader charges (26 atoms, 250 k-points, spin-polarised): 45 s on 16 vCPUs (AMD EPYC)."]}}